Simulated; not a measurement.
{"formula": "AgBiSe2", "space_group": "R-3m", "property": "point defect", "of": {"defect": "Ag vacancy"}, "method": {"name": "HSE06 supercell at one k-point, with the atoms held where r²SCAN left them after a search in PBEsol, and corrected for its size", "program": "VASP 6.6.1, with our DFT code for the band gap and the permittivities, and pydefect 0.10.1 for the correction"}, "notes": ["Charges from +1 to −1 were calculated, in a supercell of 48 atoms whose images lie 10.9 Å apart. There, at one mean-value k-point, away from Γ, VASP relaxed six defect structures with PBEsol, and then, with r²SCAN, the best at each charge that the defect held. A relaxation stops, often at its first step in the second functional, once it is predicted to gain under 4 meV more in the first or 8 meV in the second, and that gain is counted. One that runs out of steps may have up to 50 meV left. The size correction (after Kumagai and Oba) uses a static permittivity of 41 to 105 by axis.", "A shallow level's depth isn't the hybrid's own, since the model takes its mass and permittivity from the study in r²SCAN.", "The remaining notes are on the crystal's structure and ground state.", "A measured crystal that otherwise matches it is reported with a distortion to a lower symmetry, which the calculated one lacks.", "r²SCAN puts Cu's and Ag's filled d levels too high, so such a compound's gap is typically 0.6 to 1.1 eV too narrow, and can close.", "With spin–orbit coupling a gap in r²SCAN is usually too narrow, so it needn't be nearer the real one than the gap without."], "caution": "Some of these results are doubtful; see the notes after them.", "structure": {"cell": {"a": 4.171, "c": 19.801}, "sites": [["Ag", "3a", 0, 0, 0], ["Bi", "3b", 0, 0, 0.5], ["Se", "6c", 0, 0, 0.2538]], "relaxed_in": "r²SCAN", "starting_structure": "a measured one from the Crystallography Open Database"}, "values": {"host_band_gap_eV": 0.72, "stable_charges": [0, -1], "transition_levels": [{"charges": "0/-1", "above_valence_band_eV": 0.0, "below_conduction_band_eV": 0.72, "kind": "shallow acceptor"}]}, "ground_state": {"method": "r²SCAN", "program": "our DFT code", "energy_above_hull_meV_per_atom": 0, "magnetic_order": "none"}, "notes_on_the_results": {"notes": ["VASP then ran HSE06 on two of the defect's structures and on the perfect cell, with the atoms held. Those are the states that were stable in r²SCAN or might become so, and the hybrid hasn't tested any other charge. The valence-band top is the perfect cell's highest level, moved by r²SCAN's step from its k-point to the true top, and the gap of 0.7 eV is HSE06's by our DFT code. These values leave out spin–orbit coupling, which narrows the ground state's gap by 0.28 eV.", "As the Fermi level rises through the gap, the defect's charge goes from 0 to −1. (0/−1) is shallow: no deeper state of its hole was found, and a hydrogen-like model with a calculated band mass of 0.26 free-electron masses binds it by under 0.01 eV. No positive state was found to be stable in the gap.", "Counting from the valence-band top, the study from r²SCAN's energies, in the same gap, has (0/−1) shallow, under 0.01 eV from the valence-band top by a hydrogen-like model.", "At a charge of −1, its 6 nearest Se (at first 2.88 Å away) move about 0.05 Å outwards.", "In HSE06 some of the charge is in a band at a charge of 0, so that state is left out.", "These further numbers aren't settled. A state at a charge of 0 isn't counted, since some of the charge is in a band. If it is counted, then by HSE06's own states, at 0 and −1, (0/−1) lies 0.33 eV inside the valence band. The energy of so spread a hole depends on the cell. At its one k-point, the perfect crystal's highest filled level lies 0.46 eV below the valence-band top, and the hole gains up to 0.11 eV by exchange with itself.", "The remaining notes are on the crystal's structure and ground state.", "The crystal's relaxation began in space group P-3m1 with 12 atoms in the primitive cell, and ended within 0.03 Å of the higher symmetry of space group R-3m.", "Learned potentials relaxed some other structures of this formula and put them higher, and DFT didn't calculate them, so one may still be lower."], "on_the_method": {"known_error": "This sort of defect wasn't checked systematically, but donors' levels deeper than 0.1 eV were 0.3 eV from measured ones on average, and anion vacancies' 0.5 eV."}}, "run_times": {"this_property": ["Our DFT code, HSE06 single point with band energies (4 atoms, 196 k-points, bands at 7 k-points): 80 s on 16 vCPUs (AMD EPYC).", "Our DFT code, HSE06 single point (4 atoms, 196 k-points): 23 s on 16 vCPUs (AMD EPYC).", "Our DFT code, r²SCAN single point with band energies (4 atoms, 196 k-points, bands at 4 k-points): 7 s on 4 vCPUs (AMD EPYC).", "Our DFT code, r²SCAN DFPT Γ-point phonons, permittivity and Born charges with their ground state (4 atoms, 256 k-points, 1,372-point k-mesh for the density and further k-points of its own for the field's response): 53 s on 16 vCPUs (AMD EPYC).", "pydefect, finite-size charge corrections, 6 runs: 2 to 3 s each on 4 vCPUs, summing to 17 s.", "Its runs, timed or not, include those on the perfect crystal, and the semilocal search for the defect's structures."]}}